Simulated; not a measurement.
{"formula": "Hg3Bi4Sb2", "space_group": "P-1", "property": "surface energy and work function", "of": {"face": "(0 1 1)", "termination": "half a plane of Hg, with Bi2Sb at 2.13 Å beneath it as cut", "pattern": "2 of 2 that end so"}, "method": {"name": "r²SCAN+rVV10 on a slab", "program": "dft", "known_error": "In our r²SCAN tests, work functions were 0.2 eV too low on average and up to 0.7 (37 faces of 16 crystals), and five elements' mean surface energies within 21% of measurement; compounds' are untested."}, "notes": ["The surface stress is rough: in our test on one face of a metal, it went from 0.8 to 1.9 N/m with the mesh and the thickness.", "The cut leaves half of one plane on each side, and a face that ends in a whole plane can have very different values.", "The slab is bare and stoichiometric. A learned potential (PET-OMat) chose its cut and starting positions, from which r²SCAN+rVV10 relaxed it, with its middle held. A reconstruction may have been missed, and no other thickness was tried.", "The values leave out spin–orbit coupling."], "structure": {"cell": {"a": 6.538, "b": 9.267, "c": 9.377, "alpha": 88.94, "beta": 80.73, "gamma": 79.89}, "sites": [["Hg", "2i", 0.0034, 0.3333, 0.171], ["Hg", "2i", 0.2468, 0.0145, 0.4959], ["Hg", "2i", 0.4964, 0.6723, 0.8326], ["Bi", "2i", -0.0216, 0.3429, 0.8296], ["Bi", "2i", -0.0149, 0.0101, 0.1653], ["Bi", "2i", 0.4287, 0.6741, 0.5026], ["Bi", "2i", 0.4451, 0.3315, 0.833], ["Sb", "2i", -0.0212, 0.6609, 0.4968], ["Sb", "2i", 0.4445, 0.9992, 0.1564]], "relaxed_in": "r²SCAN+rVV10", "starting_structure": "a calculated one from the Alexandria database", "slab": {"atoms": 36, "thickness_A": 12.9, "surface_cell": {"a": 6.54, "b": 13.06, "gamma": 89.5}}}, "values": {"surface_energy_J_per_m2": 0.44, "work_function_eV": 4.22, "tensile_surface_stress_averaged_over_directions_N_per_m": -0.5, "outer_atoms_move_out_from_slab_middle_A": {"Hg": {"least": -0.32, "greatest": 0.31}}}, "ground_state": {"method": "r²SCAN+rVV10", "program": "dft", "energy_above_hull_meV_per_atom": 56, "magnetic_order": "none"}, "notes_on_the_results": {"notes": ["The cut breaks 9.4 Hg–Bi (3.02 to 3.23 Å), 4.7 Hg–Sb (3.14 to 3.23 Å) and 2.3 Hg–Hg (3.27 to 3.29 Å) bonds per nm², for the two new faces together.", "Another cut of this face gives 0.44 J/m².", "The remaining notes are on the crystal's structure and ground state.", "Spin–orbit coupling takes the ground state's density of states at the Fermi level from 0.29 to 0.36 per eV per atom."]}, "run_times": {"this_property": ["The learned potential PET-OMat, first guess at the structure, which DFT may not use (18 atoms): 10 s on 4 vCPUs (Intel Xeon).", "The learned potential PET-OMat, screening and relaxations of candidate slabs, 3 runs (at most 112 atoms): from 81 s (1 face) to 11 min (13 faces) on 16 vCPUs, summing to 14 min.", "r²SCAN+rVV10 relaxation in a fixed cell, 2 runs (36 atoms, 18 k-points, cell with vacuum): 6 s (6 steps) and 7 s (9 steps) on one H100 GPU.", "r²SCAN+rVV10 single point, 2 runs: 5 s (18 atoms, 432 k-points) and 5 s (36 atoms, 45 k-points, cell with vacuum) on one H100 GPU.", "r²SCAN+rVV10 single point, 3 runs: from 58 s (18 atoms, 432 k-points) to 2.2 min (18 atoms, 495 k-points) on 16 vCPUs, summing to 5.0 min.", "r²SCAN+rVV10 relaxation in a fixed cell, 2 runs (36 atoms, 24 k-points, cell with vacuum): 2.2 min (11 steps) and 2.7 min (12 steps) on 16 vCPUs (AMD EPYC).", "r²SCAN+rVV10 single point, 2 runs (36 atoms, 54 k-points, cell with vacuum): 75 to 80 s each on 16 vCPUs (AMD EPYC).", "Together these used 7.1 vCPU-hours and 23 s of an H100.", "These runs were for 4 cuts of its faces together."]}}